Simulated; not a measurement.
{"fragment": "Ru(dmbd)(CO)3", "formula": "RuC9H10O3", "covered_by": "dmbd*, 2 in the cell, or 1.2 a nm²", "abbreviations": {"dmbd": "2,3-dimethylbutadiene, C6H10"}, "face": "CsCl-type RuSi(110)", "about": "Part of a network of reactions for the thermal atomic layer deposition of RuSi on itself. The slab was cut from the crystal at rev-vdW-DF2's lattice (a = 2.931 Å), and is 6.3 Å thick, with its lowest 50% of atoms held and Ru and Si outermost. In rev-vdW-DF2 it had the lowest surface energy of 8 endings of 5 low-index faces that aren't polar, each in its smallest cell, at chemical potentials midway between those of the film's equilibria with its two neighbouring solids. In rev-vdW-DF2's tests of this slab with Cl, CO and an adatom, a finer k-mesh than the energies' moved an energy of adsorption by up to 0.03 eV (1.5%), a wider cell (where the site was the same) by 0.02 eV (1.1%), and more held layers by 0.04 eV (2.2%), where the percentages are of those energies' mean size. The film is taken to be this form of the crystal, though it may grow in another, or be amorphous.", "method": "Plane-wave PAW DFT in our DFT code. rev-vdW-DF2 made the structures and vibrations, from starts that learned potentials proposed, and r²SCAN+rVV10, optB88-vdW and RPBE are single points on those structures. optB88-vdW is close kin to rev-vdW-DF2, so their agreement shows little. RPBE has no dispersion, so it binds large fragments too weakly, to the slab and to each other. A star marks what is adsorbed. Energies are electronic, with no zero-point energy unless they say so. PET-MAD ran with D3 dispersion. The slab is Ru56Si56, with its lowest 56 atoms held, in a cell of 1.70 nm² by 27.5 Å, with a dipole correction. Its k-mesh is 2×2 shifted for structures and 3×3 for energies, which are extrapolated from a Gaussian smearing of 0.2 eV. Each energy had a search for lower electronic states. rev-vdW-DF2's also tested for a magnet, and the other methods have spin only where it found one. In a bond or a structure the slab's atoms are marked (s) and the layer's (l), and z is from the slab's highest atom under the layer alone. Atoms count as bonded within 1.22 times the sum of their covalent radii plus 0.1 Å, and hollows of different stacking aren't told apart. Wavenumbers are with the slab held still, so by the reduced mass the stretch of a bond to one of its atoms is too low, by up to about half where that atom is much the lighter. The layer is held still too, so the stretch of a heavy atom's bond to one of its light atoms can be several times too low. The layer's copies are spectators, and whatever the equation names is added to them. Every structure has that same count, which stay whole on the slab but are arranged anew, and its energy is taken against the layer alone, as its own search arranged it, which needn't be the lowest way. What is added can squeeze the spectators into the rest of a small cell, which can cost more than on a wide face at this coverage. Only a metal atom that is added, bare or in a complex, may bond to spectators, and not if one of its ligands is their like. Any other bond to one counts as another species, and so as another step. Whether such a layer would form, or last at a process's temperature, isn't tested here.", "the_layer_alone_in_rev-vdW-DF2": {"copies_by_their_bonds": {"C to 1 Ru (×4)": 2}}, "known_errors": ["Against 9 binding energies of H, O and small molecules on Ru, Rh and Ir, derived from measurements, the mean absolute error was 0.33 eV (29% of the mean size) in rev-vdW-DF2, 0.49 (43%) in r²SCAN+rVV10, 0.33 (29%) in optB88-vdW and 0.29 (25%) in RPBE. In rev-vdW-DF2, all of them were too strong. RPBE's error is mostly that of NH₃ and two alkanes, which it binds too weakly or not at all. In rev-vdW-DF2, 7 differences between them of over 0.2 eV (0.61 on average) were 25% off, and 100% had the right sign. So rev-vdW-DF2 missed our pass mark (0.2 eV and 25%, with differences under 50% off and 85% right in sign). Trends between faces are barely tested. No measured case had a halogen, a precursor or a large ligand, or was on Mo or a compound.", "In all 26 whole reactions that were checked against tabulated enthalpies (of metal halides, carbonyls and RuO₄), all four methods put the way from the gaseous precursor to the film too far uphill, by a mean 1.6 to 1.9 eV a molecule (47% to 57% of the mean size). Their spread doesn't show this error, and how it's shared among the steps is unknown.", "That check is of clean faces. Among spectators only two values were checked, water's binding among O on Ru and CO's barrier to burning among O on Rh (with 0.44 of a layer, against the measured 0.5), and the mean absolute error was 0.18 eV (20% of the mean size) in rev-vdW-DF2, 0.33 (37%) in r²SCAN+rVV10, 0.18 (21%) in optB88-vdW and 0.27 (30%) in RPBE. These are too few for a pass.", "A lower arrangement may exist. A fragment that is no step's reactant has seldom had such a start.", "Of 161 random states and tops on covered faces, a search twice as long from another seed found one lower by over 0.1 eV for 29 (18%), by 1.12 eV at most, and only a higher one for 25. It found one for 1 of the 2 that had none.", "In 14 random cases with no spin in the narrower cells, VASP's r²SCAN+rVV10 gave the saddles' heights over their two ends within 0.008 eV of this program's on average (1.0% of their mean size), and 0.04 eV at worst."], "search": "The learned potential PET-MAD relaxed 56 starts, and then 32 changes to the lowest. The starts brought the free molecule down onto the layer or into a hole in it, or took its poses from the clean face, so a lower form may lie behind a barrier. Another learned potential relaxed the lowest again. DFT relaxed 5 of the proposed structures.", "reaction": "Ru(dmbd)(CO)3(g) → Ru(dmbd)(CO)3*", "its_energy_eV": {"covered": {"rev-vdW-DF2": -0.75, "r²SCAN+rVV10": -0.84, "optB88-vdW": -0.97, "RPBE": 0.34, "range": "1.31 eV, 181% of their mean size (0.22 eV without RPBE)", "signs": "differ, but only by RPBE's"}, "clean": {"rev-vdW-DF2": -0.8, "r²SCAN+rVV10": -1.0, "optB88-vdW": -0.89, "RPBE": 0.55}}, "rise_from_the_clean_face_eV": {"rev-vdW-DF2": 0.05, "r²SCAN+rVV10": 0.16, "optB88-vdW": -0.08, "RPBE": -0.21, "range": "0.37 eV, 296% of their mean size (0.24 eV without RPBE)", "signs": "differ"}, "in_rev-vdW-DF2": {"bonded": "it lies clear of the slab", "bonded_on_the_clean_face": "no bond to the slab", "bonds_to_the_slab_Å": "none, and the nearest contact is 3.00 Å", "own_bonds_Å": {"Ru1–C2": 2.21, "Ru1–C5": 2.23, "C2–C5": 1.44, "C5–C6": 1.5, "Ru1–C10": 2.23, "C5–C10": 1.43, "Ru1–C11": 2.21, "C10–C11": 1.44, "C10–C14": 1.5, "Ru1–C18": 1.92, "C18–O19": 1.16, "Ru1–C20": 1.92, "C20–O21": 1.16, "Ru1–C22": 1.92, "C22–O23": 1.16}, "bader_charge_e": -0.08, "bader_charges_e": {"Ru1": 0.82, "C2": -0.17, "C5": -0.07, "C6": 0.02, "C10": -0.07, "C11": -0.17, "C14": 0.03, "C18": 0.92, "O19": -1.12, "C20": 0.92, "O21": -1.12, "C22": 0.93, "O23": -1.13}, "work_function_eV": {"the_layer_alone": 4.12, "with_it": 4.66}, "wavenumbers_cm-1": "17 20 24 32 34 39 66 69 72 79 92 94 168 188 199 212 325 353 377 388 423 433 442 445 451 461 469 496 498 517 548 568 603 709 771 798 899 904 920 973 975 989 1015 1019 1168 1244 1313 1356 1362 1398 1423 1424 1439 1444 1458 1461 1964 1970 2034 2875 2907 2979 2992 3019 3021 3022 3032 3096 3098", "to_the_nearest_spectators_Å": ["H12–H(l) 2.36", "O23–H(l) 3.01"], "structure_Å": "Ru1 0.00 0.00 5.36; C2 0.63 -1.14 3.58; H3 1.08 -0.45 2.85; H4 1.19 -2.07 3.71; C5 -0.81 -1.23 3.69; C6 -1.49 -2.56 3.80; H7 -2.38 -2.54 4.45; H8 -1.80 -2.89 2.79; H9 -0.80 -3.32 4.20; C10 -1.52 0.01 3.73; C11 -0.71 1.21 3.66; H12 -1.22 2.15 3.84; H13 0.10 1.28 2.92; C14 -3.01 0.10 3.89; H15 -3.29 1.05 4.38; H16 -3.48 0.09 2.89; H17 -3.43 -0.72 4.47; C18 -1.08 0.95 6.63; O19 -1.76 1.55 7.35; C20 0.31 -1.47 6.55; O21 0.51 -2.39 7.23; C22 1.65 0.95 5.57; O23 2.65 1.53 5.62; H(l) -2.87 3.08 2.43; H(l) 3.67 3.81 3.95"}, "run_times": ["a search for a fragment's layers with the learned potential PET-MAD (256 atoms): 8,240 s on 16 vCPUs (AMD EPYC).", "anneals by molecular dynamics, and relaxations with a learned potential, and not DFT (144 atoms): 32 s on one shared H100.", "relaxations with a learned potential, and not DFT, 2 runs (144 to 167 atoms): 2 to 4 s each on one shared H100.", "rev-vdW-DF2 relaxation of a slab in our DFT code, 9 runs (144 to 167 atoms): 209 to 1,006 s each on 16 vCPUs (AMD EPYC).", "rev-vdW-DF2 single point on a slab in our DFT code, with a search for lower electronic states, 4 runs (144 to 167 atoms): 69 to 900 s each on 16 vCPUs (AMD EPYC).", "a search for a fragment's poses with the learned potential PET-MAD (135 atoms): 1,306 s on 16 vCPUs (AMD EPYC).", "a search for a fragment's poses among spectators with the learned potential PET-MAD, 2 runs (167 atoms): 737 to 1,257 s each on 16 vCPUs (AMD EPYC).", "r²SCAN+rVV10 single point on a slab in our DFT code, with a search for lower electronic states, 2 runs (144 to 167 atoms): 408 to 492 s each on 16 vCPUs (AMD EPYC, Intel Xeon).", "optB88-vdW single point on a slab in our DFT code, with a search for lower electronic states, 2 runs (144 to 167 atoms): 108 to 208 s each on 16 vCPUs (AMD EPYC).", "RPBE single point on a slab in our DFT code, with a search for lower electronic states, 2 runs (144 to 167 atoms): 120 to 166 s each on 16 vCPUs (AMD EPYC).", "rev-vdW-DF2 force constants of an adsorbate by finite differences in our DFT code, 4 runs (167 atoms): 1,393 to 2,162 s each on 16 vCPUs (AMD EPYC, Intel Xeon)."]}